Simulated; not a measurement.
{"formula": "KCo(HCO2)3", "space_group": "P6_322", "property": "orbital make-up of the electronic states", "method": {"name": "r²SCAN+U (U = 2.3 eV on Co), with Löwdin's projections of the states", "program": "our DFT code", "known_error": "In our tests on eleven compounds of Cr to Ni, VASP's U, which acts on other orbitals than our DFT code's, gave the d states 1 to 9 points more of the valence edge, in one made the lowest empty state another band's, and moved the d states' centre up by up to 0.4 eV and the anion's p down by up to 0.6 in the five where those were compared, while another choice of orbitals often changes a share by 10 to 60% of itself."}, "notes": ["Our DFT code projects the states on free atoms' orbitals, made orthogonal by Löwdin's method, and our own script averages over energy, so counts and shares are approximate.", "A shell's centre is the mean energy of the middle 80% of its filled states, over all its element's atoms, and its marks are the means around their 10% and 90% points. Its count includes its share of the bonds, so a formally empty shell has one too.", "What a shell has below the lowest energy that is counted, as in the 2s bands of N, O and F, is left out, so its count can be short.", "Energies are from the valence-band top, and states are counted down to −12 eV, or −17 for K 3p. A shell may have gaps between its marks, so its centre is a mean and needn't be a level. Weight in a distant band can pull a mark far out, and the centre too.", "The U lowers the filled states of the shell that it acts on and raises the empty ones, so these figures depend on its size.", "The shares of the highest filled and the lowest empty state are means over any states that are degenerate with them. Those within 0.3 eV can differ, since a flatter band nearby can outweigh that state.", "The rest of the states lies in shells that aren't named, such as most elements' outer s, or in no orbital, as between the atoms. Most metals' empty p shells aren't projected on, so their neighbours' counts and shares take in part of that weight.", "The remaining notes are on the crystal's structure and ground state.", "In our tests on oxides, the gap in r²SCAN with a U missed measured ones by 0.5 eV on average, and was about as often too wide as too narrow.", "r²SCAN+U can choose the wrong magnetic order, or give one to a crystal that really has none."], "caution": "The crystal's structure or ground state is in some doubt; see the notes after the results.", "values": {"filled_shells": {"K 3p": {"electrons_per_atom": 6.0, "centre_eV": -11.96, "lower_mark_eV": -12.0, "upper_mark_eV": -11.9}, "Co 3d": {"electrons_per_atom": 7.2, "centre_eV": -2.0, "lower_mark_eV": -4.7, "upper_mark_eV": 0.0}, "H 1s": {"electrons_per_atom": 0.8, "centre_eV": -5.95, "lower_mark_eV": -9.5, "upper_mark_eV": -1.1}, "C 2p": {"electrons_per_atom": 2.0, "centre_eV": -6.36, "lower_mark_eV": -9.3, "upper_mark_eV": -4.1}, "O 2p": {"electrons_per_atom": 4.8, "centre_eV": -3.59, "lower_mark_eV": -7.6, "upper_mark_eV": -0.9}}, "shares_within_0.3_eV_of_the_valence_band_top_percent": {"Co 3d": 51, "O 2p": 44, "H 1s": 2, "C 2p": 1, "the rest": 2}, "shares_within_0.3_eV_of_the_conduction_band_bottom_percent": {"Co 3d": 92, "C 2p": 4, "O 2p": 3, "the rest": 1}, "shares_of_the_highest_filled_state_percent": {"Co 3d": 68, "O 2p": 28, "H 1s": 2, "C 2p": 1, "the rest": 1}, "shares_of_the_lowest_empty_state_percent": {"Co 3d": 89, "C 2p": 6, "O 2p": 3, "the rest": 2}}, "structure": {"cell": {"a": 7.049, "c": 8.442}, "sites": [["K", "2b", 0, 0, 0.25], ["Co", "2c", "1/3", "2/3", 0.25], ["H", "6g", 0.5946, 0, 0], ["C", "6g", 0.4389, 0, 0], ["O", "12i", 0.0993, 0.4049, 0.1105]], "relaxed_in": "r²SCAN+U (U = 2.3 eV on Co)", "starting_structure": "a measured one from the Crystallography Open Database"}, "ground_state": {"method": "r²SCAN+U", "program": "our DFT code", "energy_above_hull_meV_per_atom": 120, "magnetic_order": "antiferromagnetic"}, "notes_on_the_results": {"notes": ["The highest energy at which K 3p holds most of the states is −11.90 eV, and the next band begins 2.15 eV above that.", "The remaining notes are on the crystal's structure and ground state.", "The lowest calculated mixture of competing phases rests on the fitted energy of Co, with which that metal's compounds are usually off by 0.1 eV for each of its atoms, and seldom by over 0.3. Alloys and other metal-rich compounds of Co are left out in r²SCAN+U, and one of them might lower the mixture.", "The electrons with a U may settle in several states, and this is the lowest that a search found in this cell."]}, "run_times": {"this_property": ["Our DFT code, r²SCAN+U single point with density of states (28 atoms, 48 k-points, 567-point k-mesh for the density of states, spin-polarised): 65 s on 16 vCPUs (AMD EPYC)."]}}